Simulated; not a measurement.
{"formula": "RbNi2F6", "space_group": "Fd-3m", "property": "electric field gradients and quadrupole couplings", "method": {"name": "r²SCAN+U (U = 2.4 eV on Ni)", "program": "our DFT code", "known_error": "These runs use our DFT code's usual PAW data, as the ground state did."}, "notes": ["The gradients are for atoms at rest. Vzz is the tensor's principal value of largest size. A coupling is the size of eQVzz/h, for the isotope's tabulated quadrupole moment Q (Stone, IAEA, INDC(NDS)-0833, 2021).", "The gradients are those of the magnetic state, whose order, uneven filling of the orbitals or slight distortion can give a site a gradient or an asymmetry that the structure's symmetry forbids. Where it makes a site's atoms differ, the largest is given. An NQR line leaves out the hyperfine field of that order, which would split it.", "The remaining notes are on the crystal's structure and ground state.", "r²SCAN+U can choose the wrong magnetic order, or give one to a crystal that really has none."], "caution": "Some of these results are doubtful; see the notes after them.", "structure": {"origin_choice": 2, "cell": {"a": 10.067}, "sites": [["Rb", "8a", 0.125, 0.125, 0.125], ["Ni", "16d", 0.5, 0.5, 0.5], ["F", "48f", 0.4288, 0.125, 0.125]], "relaxed_in": "r²SCAN+U (U = 2.4 eV on Ni)", "starting_structure": "a calculated one from the Materials Project"}, "values": {"sites": {"Rb": {"Vzz_1e21_V_per_m2": 0.0}, "Ni": {"Vzz_1e21_V_per_m2": -0.42, "asymmetry": 0.0, "Vzz_axis": "along ⟨111⟩", "isotope": "61Ni", "quadrupole_coupling_size_MHz": 1.63, "highest_NQR_line_MHz": 0.817}, "F": {"Vzz_1e21_V_per_m2": 14.5, "asymmetry": 0.33}}}, "ground_state": {"method": "r²SCAN+U", "program": "our DFT code", "energy_above_hull_meV_per_atom": 21, "magnetic_order": "ferromagnetic"}, "notes_on_the_results": {"notes": ["Among the atoms of Ni, Vzz lies along 4 different directions.", "By Löwdin's projections in our DFT code, Ni's d orbitals hold 8.06 electrons, and dxy + dx²−y² − (dxz + dyz)/2 − dz² is −0.04, with z along the axis of Vzz. These counts move charge from anions to cations, so they compare only between sites with like neighbours, and to about 0.03 electron. A positive imbalance makes Vzz more positive, but uneven p orbitals, which aren't counted, often outweigh it.", "The gradient at Ni is less sure than the known error says. In our repeats of gradients over 0.3 × 10²¹ V/m² that passed our other checks, our DFT code's and VASP's sizes differed by over a quarter at 17 of 48 sites of Ni, against 4% of the sites of most other elements.", "At F, a coarser mesh of k-points may change the gradient by up to a quarter, or by 0.04 × 10²¹ V/m² where it is small.", "The remaining notes are on the crystal's structure and ground state.", "The crystal's relaxation began in space group Imma with 18 atoms in the primitive cell, and ended within 0.03 Å of the higher symmetry of space group Fd-3m.", "The gap depends on the magnetic order: on the k-points of the final runs in r²SCAN+U, an order with opposed spins at +19.8 meV per Ni has a gap of about 0.5 eV, where the given order has none.", "The electrons with a U may settle in several states, and this is the lowest that a search found in this cell.", "The crystal comes out as a metal with its U, which suits insulators: a U favours moments, and an order of charges or orbitals that would open a gap can be missed."]}, "run_times": {"this_property": ["Our DFT code, r²SCAN+U single point with electric field gradients (18 atoms, 9×9×9 k-mesh, spin-polarised): 59 s on 16 vCPUs (Intel Xeon).", "Our DFT code, r²SCAN+U single point with electric field gradients on a coarser k-mesh as a check (18 atoms, 7×7×7 k-mesh, spin-polarised): 1.9 min on 4 vCPUs (Intel Xeon).", "Our DFT code, r²SCAN+U single point (18 atoms, 7×7×7 k-mesh, spin-polarised): 51 s on 16 vCPUs (AMD EPYC).", "Together these used 37 vCPU-minutes."]}}